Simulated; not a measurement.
{"formula": "SrMgSnSe4", "space_group": "Fdd2", "property": "effective masses", "method": {"name": "r²SCAN+rVV10 without spin–orbit coupling or phonons, as the bare bands' conductivity masses, averaged over each edge's carriers at 300 K", "program": "The DFT code and BoltzTraP2 26.3.1", "known_error": "In our tests against HSE06 with spin–orbit coupling, r²SCAN's mean masses were 8% off for the electrons of 12 semiconductors and 13% off for the holes of nine, which were mostly too light."}, "notes": ["A carrier's mass is the harmonic mean over directions.", "The distance to the next band is the least at one k-point, among the states within 0.1 eV of the edge.", "A density-of-states mass gives the effective density of states at 300 K, and can lie under the conductivity mass where a band isn't parabolic.", "Spin–orbit coupling on its heavy atoms can change the masses markedly.", "The remaining notes are on the crystal's structure and ground state.", "The gap in r²SCAN+rVV10 is typically 20 to 30% too narrow, by our tests."], "structure": {"cell": {"a": 21.787, "b": 21.918, "c": 13.425}, "sites": [["Sr", "8a", 0, 0, 0], ["Sr", "8a", 0, 0, 0.496], ["Sr", "16b", 0.0018, 0.2473, 0.9976], ["Mg", "16b", 0.0732, 0.3745, 0.283], ["Mg", "16b", 0.1126, 0.3764, 0.7501], ["Sn", "16b", 0.0693, 0.1252, 0.2067], ["Sn", "16b", 0.1151, 0.1246, 0.7473], ["Se", "16b", 0.0319, 0.1232, 0.8767], ["Se", "16b", 0.0328, 0.3758, 0.6137], ["Se", "16b", 0.037, 0.3743, 0.1026], ["Se", "16b", 0.0389, 0.1268, 0.3875], ["Se", "16b", 0.1231, 0.2147, 0.6286], ["Se", "16b", 0.1236, 0.0365, 0.6249], ["Se", "16b", 0.124, 0.0348, 0.1288], ["Se", "16b", 0.1241, 0.2146, 0.1257]], "relaxed_in": "r²SCAN+rVV10", "starting_structure": "a measured one from the Crystallography Open Database"}, "values": {"electron_mass_mₑ": 1.8, "electron_masses_by_direction_mₑ": {"along c": 1.5, "along b": 1.7, "along a": 2.5}, "electron_density_of_states_mass_mₑ": 1.4, "effective_density_of_conduction_states_at_300_K_per_cm3": 4e+19, "conduction_bottom_at": "Γ", "distance_to_the_next_conduction_band_eV": 0.0, "hole_mass_mₑ": 1.3, "hole_masses_by_direction_mₑ": {"along c": 0.78, "along b": 1.9, "along a": 2.2}, "hole_density_of_states_mass_mₑ": 2.4, "effective_density_of_valence_states_at_300_K_per_cm3": 9.6e+19, "valence_top_at": "Γ", "distance_to_the_next_valence_band_eV": 0.0}, "ground_state": {"method": "r²SCAN+rVV10", "program": "dft", "energy_above_hull_meV_per_atom": 4, "magnetic_order": "none"}, "run_times": {"this_property": ["r²SCAN+rVV10 single point with band energies, 6 runs (56 atoms, 2×2×2 k-mesh): from 42 s (bands at 12 k-points) to 21 min (bands at 320 k-points) on 16 vCPUs (AMD EPYC), summing to 65 min.", "BoltzTraP2, band interpolation and Boltzmann transport (56 atoms, 22 bands, 556 irreducible k-points): 7 s on 4 vCPUs (Intel Xeon).", "Together these used 17 vCPU-hours."]}}